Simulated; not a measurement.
{"formula": "CuMgPt2O6", "space_group": "Cmmm", "property": "orbital make-up of the electronic states", "method": {"name": "r²SCAN+U (U = 3 eV on Cu), with Löwdin's projections of the states", "program": "our DFT code", "known_error": "In our tests on eleven compounds of Cr to Ni, VASP's U, which acts on other orbitals than our DFT code's, gave the d states 1 to 9 points more of the valence edge, in one made the lowest empty state another band's, and moved the d states' centre up by up to 0.4 eV and the anion's p down by up to 0.6 in the five where those were compared, while another choice of orbitals often changes a share by 10 to 60% of itself."}, "notes": ["Our DFT code projects the states on free atoms' orbitals, made orthogonal by Löwdin's method, and our own script averages over energy, so counts and shares are approximate.", "A shell's centre is the mean energy of the middle 80% of its filled states, over all its element's atoms, and its marks are the means around their 10% and 90% points. Its count includes its share of the bonds, so a formally empty shell has one too.", "What a shell has below the lowest energy that is counted, as in the 2s bands of N, O and F, is left out, so its count can be short.", "Energies are from the valence-band top, and states are counted down to −12 eV. A shell may have gaps between its marks, so its centre is a mean and needn't be a level. Weight in a distant band can pull a mark far out, and the centre too.", "The U lowers the filled states of the shell that it acts on and raises the empty ones, so these figures depend on its size.", "The shares of the highest filled and the lowest empty state are means over any states that are degenerate with them. Those within 0.3 eV can differ, since a flatter band nearby can outweigh that state.", "The rest of the states lies in shells that aren't named, such as most elements' outer s, or in no orbital, as between the atoms. Most metals' empty p shells aren't projected on, so their neighbours' counts and shares take in part of that weight.", "These states are calculated without spin–orbit coupling, which would split Pt 5d.", "The remaining notes are on the crystal's structure and ground state.", "In our tests on ten oxides and oxychlorides of divalent Cu, the gap in r²SCAN with a U missed measured ones by 0.4 eV on average, and was from 1.0 too narrow to 0.4 too wide.", "r²SCAN+U can choose the wrong magnetic order, or give one to a crystal that really has none.", "Where Cu is beyond divalent, the gap and the moments can be false: r²SCAN with a U gave both to LaCuO₃, whose films are paramagnetic metals (Wang et al., arXiv:2504.07369, 2025)."], "caution": "The crystal's structure or ground state is in some doubt; see the notes after the results.", "structure": {"cell": {"a": 6.982, "b": 9.864, "c": 3.149}, "sites": [["Cu", "2a", 0, 0, 0], ["Mg", "2b", 0.5, 0, 0], ["Pt", "4f", 0.25, 0.25, 0.5], ["O", "4j", 0, 0.3542, 0.5], ["O", "8p", 0.2042, 0.1271, 0]], "relaxed_in": "r²SCAN+U (U = 3 eV on Cu)", "starting_structure": "a guess, made by putting other elements into another crystal's structure, and relaxing or resizing it with learned potentials"}, "values": {"filled_shells": {"Cu 3d": {"electrons_per_atom": 9.2, "centre_eV": -4.41, "lower_mark_eV": -6.7, "upper_mark_eV": -2.7}, "Pt 5d": {"electrons_per_atom": 7.6, "centre_eV": -4.09, "lower_mark_eV": -7.5, "upper_mark_eV": -1.1}, "O 2p": {"electrons_per_atom": 5.0, "centre_eV": -4.32, "lower_mark_eV": -7.5, "upper_mark_eV": -1.3}}, "shares_within_0.3_eV_of_the_valence_band_top_percent": {"O 2p": 58, "Pt 5d": 29, "Cu 3d": 10, "the rest": 3}, "shares_within_0.3_eV_of_the_conduction_band_bottom_percent": {"O 2p": 30, "Cu 3d": 29, "Pt 5d": 28, "the rest": 13}, "shares_of_the_highest_filled_state_percent": {"O 2p": 56, "Pt 5d": 31, "Cu 3d": 9, "the rest": 3}, "shares_of_the_lowest_empty_state_percent": {"Pt 5d": 47, "O 2p": 23, "Cu 3d": 1, "the rest": 28}}, "ground_state": {"method": "r²SCAN+U", "program": "our DFT code", "energy_above_hull_meV_per_atom": 0, "magnetic_order": "antiferromagnetic"}, "notes_on_the_results": {"notes": ["The remaining notes are on the crystal's structure and ground state.", "The electrons with a U may settle in several states, and this is the lowest that a search found in this cell."]}, "run_times": {"this_property": ["Our DFT code, r²SCAN+U single point with density of states (20 atoms, 6×6×6 k-mesh, 12×12×12 k-mesh for the density of states, spin-polarised): 65 s on 16 vCPUs (AMD EPYC)."]}}